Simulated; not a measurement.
{"formula": "AlCmO3", "space_group": "R-3c", "property": "refractive index and optical absorption", "method": {"name": "r²SCAN by independent particles, moved to HSE06's gap, without excitons, local fields, phonons or spin–orbit coupling", "program": "dft", "known_error": "We have no test on magnets, and in our tests on 54 other crystals with direct gaps over 1.2 eV, it missed the refractive index measured below the gap by 3% on average."}, "notes": ["In a magnet one shift for all transitions is crude, and those within an ion's own shell, which colour many such crystals, are missing. If p, d or f levels of Cm form a band edge, spin–orbit coupling mixes them, which can brighten a weak or forbidden transition, though not one that parity forbids. r²SCAN misplaces the f levels of Cm, so the transitions from or to them are unreliable.", "Spin–orbit coupling, which is left out, narrows the band gap by an estimated 0.61 eV, and may move the onsets by as much.", "The onsets share the error of HSE06's gap. We have no test on such magnets, and in our tests on four magnetic dioxides of actinides HSE06 missed the measured gap by 0.3 eV on average.", "Coordinates of k are in the reciprocal axes of the conventional cell.", "The remaining notes are on the crystal's structure and ground state.", "Nearly all the compounds of Cm from which the hull is built are copies of like elements' compounds, so a missing competing phase is likelier than usual.", "The gap in r²SCAN is typically 20 to 30% too narrow, by our tests.", "With spin–orbit coupling a gap in r²SCAN is usually too narrow, so it needn't be nearer the real one than the gap without.", "r²SCAN can choose the wrong magnetic order, or give one to a crystal that really has none."], "structure": {"cell": {"a": 5.333, "c": 12.881}, "sites": [["Al", "6b", 0, 0, 0], ["Cm", "6a", 0, 0, 0.25], ["O", "18e", 0.4444, 0, 0.25]], "relaxed_in": "r²SCAN", "starting_structure": "a guess, made by putting other elements into another crystal's structure, with its cell estimated from like compounds, by learned potentials and a fit to DFT's volumes"}, "values": {"refractive_index_at_long_wavelengths": 2.01, "electronic_permittivity": 4.05, "refractive_index_at_589_nm": 2.04, "refractive_index_at_589_nm_by_polarisation": {"across c": 2.05, "along c": 2.02}, "birefringence_at_long_wavelengths": 0.025, "birefringence_at_589_nm": 0.025, "abbe_number": 57, "onset_of_direct_absorption_at_1_per_μm_eV": 6.13, "onset_above_band_gap_eV": 0.07, "onset_of_direct_absorption_at_10_per_μm_eV": 6.18, "direct_absorption_at_589_nm_per_μm": 0, "efficiency_of_an_ideal_solar_cell_0.5_μm_thick_by_direct_absorption_percent": 0.0}, "ground_state": {"method": "r²SCAN", "program": "dft", "energy_above_hull_meV_per_atom": 0, "magnetic_order": "antiferromagnetic"}, "notes_on_the_results": {"notes": ["Every transition is moved up by 2.06 eV, which makes the least direct gap 6.13 eV, as in HSE06. The band gap in HSE06 is 6.07 eV, and without phonons nothing is absorbed between the two.", "The transition across r²SCAN's least direct gap, at the zone-boundary point k = (0.5, 0, 0.5), is weak: its Kane energy 2|p|²/m is 0.42 eV, as a mean over polarisations (0.34 across c and 0.59 along c). That is summed over the 2 transitions within about 0.03 eV of the lowest. The first transition at that point whose mean Kane energy is 1 eV or more lies 2.28 eV higher. But absorption is strong just above that gap, so the transition across the least direct gap doesn't describe the edge.", "Up to 13 eV, the mean ε₂, smoothed by 0.1 eV, has peaks of 2.0 at 7.0 eV, 5.1 at 9.4 eV and 5.7 at 11.7 eV."]}, "run_times": {"this_property": ["HSE06 single point with band energies (10 atoms, 4×4×4 k-mesh, bands at 2 k-points, spin-polarised): 44 s on 16 vCPUs (Intel Xeon).", "r²SCAN single point with independent-particle optics, 2 runs (10 atoms, 7×7×7 k-mesh, spin-polarised): 65 s (1 k-point for the optics, 41 empty bands) and 11 min (50 empty bands, k·p interpolation between the k-points) on 4 vCPUs (Intel Xeon).", "Together these used 61 vCPU-minutes."]}}